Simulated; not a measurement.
{"formula": "AgCd2InSe4", "space_group": "I-42m", "property": "point defect", "of": {"defect": "Y on Cd's site"}, "method": {"name": "r²SCAN+rVV10 supercell at one k-point, searched from several starting structures in PBEsol, corrected for its size, and set against HSE06's band edges", "program": "VASP 6.6.1, with our DFT code for the band edges and the permittivity, and pydefect 0.10.1 for the correction", "known_error": "Twenty donors' levels were 0.15 eV from measured ones on average, but the seven deeper than 0.1 eV were 0.4 off and the worst 1.4; formation energies were 0.5 eV off for Schottky and Frenkel pairs, nearly all in halides, and a like calculation of neutral oxygen vacancies was 0.8 eV off."}, "notes": ["Charges from +1 to −1 were calculated, in a supercell of 48 atoms whose images lie 11.4 Å apart. There, at one mean-value k-point, away from Γ, VASP relaxed nine defect structures with PBEsol, and then, with r²SCAN+rVV10, the best at each charge that the defect held. A relaxation stops, often at its first step in the second functional, once it is predicted to gain under 4 meV more in the first or 8 meV in the second, and that gain is counted. One that runs out of steps may have up to 50 meV left. The size correction (after Kumagai and Oba) uses a static permittivity of 10.4 to 10.6 by axis.", "Only the nearest neighbours are listed, so longer bonds may be left out.", "The remaining notes are on the crystal's structure and ground state.", "r²SCAN+rVV10 puts Cu's and Ag's filled d levels too high, so such a compound's gap is typically 0.6 to 1.1 eV too narrow, and can close."], "caution": "Some of these results are doubtful; see the notes after them.", "structure": {"cell": {"a": 6.115, "c": 11.978}, "sites": [["Ag", "2a", 0, 0, 0], ["Cd", "4d", 0, 0.5, 0.25], ["In", "2b", 0, 0, 0.5], ["Se", "8i", 0.2468, 0.2468, 0.3769]], "relaxed_in": "r²SCAN+rVV10", "starting_structure": "a calculated one from the Alexandria database"}, "values": {"host_band_gap_eV": 1.19, "stable_charges": [1, 0], "transition_levels": [{"charges": "+1/0", "above_valence_band_eV": 1.18, "below_conduction_band_eV": 0.01, "kind": "shallow donor"}], "formation_energy_with_fermi_level_at_valence_band_top_eV": {"+1": 0.28, "0": 1.47}, "formation_energy_with_fermi_level_in_mid_gap_eV": 0.88, "growth_for_these_energies": {"favours_the_defect": "most", "chemical_potentials_from_elements_at_0_K_eV": {"Y": -4.83, "Cd": -1.01}, "in_equilibrium_with": ["elemental Ag", "solid CdSe from the Materials Project", "solid YAgSe₂ (structure by analogy)", "solid CdIn₂Se₄ from the Materials Project"]}}, "ground_state": {"method": "r²SCAN+rVV10", "program": "our DFT code", "energy_above_hull_meV_per_atom": 1, "magnetic_order": "none"}, "notes_on_the_results": {"notes": ["Aligned by the mean electrostatic potential, HSE06's valence-band top lies 0.32 eV below r²SCAN+rVV10's, and its conduction-band bottom 0.24 eV above r²SCAN+rVV10's, whose gap is 0.63 eV with the supercell's settings. Unless it is said below, a deep level stays put while those edges move, so its depth changes by that edge's shift.", "The level (+1/0) is shallow: no deeper state of its electron was found by a search that began in PBEsol, and a hydrogen-like model with a calculated band mass of 0.1 free-electron masses binds it by roughly 0.013 eV.", "At a charge of +1, it has 4 Se at 2.72 Å, where Cd had 4 Se at 2.64 Å.", "These energies put the crystal 1 meV per atom above its competing phases of other formulas, which is within the functional's error, so it is taken as level with them, which narrows the chemical potentials' range or fixes them.", "At a charge of −1 the extra electrons spread widely from each of the search's usual starting structures that settled in PBEsol, whose conduction band lies too low. So four distorted starting structures were relaxed again at a k-point where that band lies 0.62 eV higher. The lowest structure that kept those electrons localised was relaxed in r²SCAN+rVV10 at the usual k-point, and kept them there too.", "With the Fermi level at the valence-band top, the formation energy is 4.03 eV at a charge of −1. By these runs that charge is never stable, and in a larger cell the defect may not keep it."]}, "run_times": {"this_property": ["Our DFT code, r²SCAN single point, 2 runs (8 atoms): 6 s (75 k-points) and 12 s (200 k-points) on 4 vCPUs (Intel Xeon 6975P-C).", "Our DFT code, r²SCAN single point with band energies, 3 runs (8 atoms): from 8 s (75 k-points, bands at 4 k-points) to 14 s (5×5×5 k-mesh, bands at 70 k-points) on 4 vCPUs, summing to 31 s.", "Our DFT code, HSE06 single point (8 atoms, 75 k-points): 36 s on 16 vCPUs (AMD EPYC).", "Our DFT code, r²SCAN DFPT Γ-point phonons, permittivity and Born charges with their ground state (8 atoms, 200 k-points, further k-points of its own for the field's response): 4.3 min on 4 vCPUs (Intel Xeon 6975P-C).", "pydefect, finite-size charge corrections, 10 runs: 2 s each on 4 vCPUs, summing to 20 s.", "Its runs, timed or not, include those on the perfect crystal, and any on an element, but not those behind its hull of competing phases."]}}